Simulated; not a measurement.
{"material": "amorphous Si₀.₇Zr₀.₃O₂ on monolayer MoS₂", "family": "amorphous insulators on monolayer channels", "design": {"channel": "MoS2", "host": "Si", "guest": "Zr", "share": 0.3, "nitrogen": 0}, "what": "one periodic stack of amorphous Si₀.₇Zr₀.₃O₂ and monolayer MoS₂, with two interfaces", "formula": "Mo12Zr12H8O84S24Si28", "method": "A stack is periodic, with one perfect trigonal prismatic sheet of 12 formula units between the two faces of a film of the insulator. The film was melted and quenched alone by the learned potential PET-MAD, with every mass set to 25 u, and four hydrogens on each face, which extra anions balance (two H₂O in an oxide). Restraints kept it within 21 Å, the anions apart, and each hydrogen on an anion near its face. That potential, with D3's dispersion, laid the sheet on the film and set the stack's height. Then r²SCAN+rVV10 relaxed its atoms for up to about eight steps at Γ, and r²SCAN at one other k-point lined up the sheet and the film's middle by the potentials at their atoms. The insulator's edges are medians over 6 cells of the glass alone, which PET-MAD quenched and r²SCAN relaxed. They are from PBE0 with 1/ε∞ of exact exchange, in one snapshot of PET-MAD's zero-point and 300 K vibrations. The sheet is cut from the 2H crystal, as r²SCAN+rVV10 relaxes that. Its edges are the free sheet's in HSE06, each moved as spin–orbit coupling moves r²SCAN's. The code is our DFT code, but for the crystal, the spin–orbit shifts and the glass's ε∞, which are VASP's.", "check_against_measurements": {"summary": "This method failed its check, against 20 barriers for holes by photoemission on MoS₂ and WS₂ of one or more layers. A change of insulator was 1.31 eV off (root mean square), where 0.5 was allowed and predicting no change gives 1.28. The values were 1.0 eV off, and the worst, one each of TiO₂ and ZnO, 2.5 eV. Three changes of channel on silica were 0.95 eV off, against 0.57. Six conduction edges by internal photoemission were from 0.4 eV too low to 1.4 eV too high. These figures are from before hydrogen was tethered to the anions in the melt. The channel's gap, which the barrier for electrons subtracts, is unchecked, as are the density, the permittivity and the bonds.", "properties": {}}, "caveats": ["The barriers rest on the dipoles of the film's faces, which the potential and the assumed amount of hydrogen set, and the standard errors leave that out. The potential feels no long-range field, and nothing keeps a film unpolarised. So a stack's barriers are for the film's middle, between faces whose own can differ by 2 eV. An insulator that is grown on a sheet may meet it quite differently, and its screening of the sheet's gap isn't included.", "A stack has a gap if r²SCAN gives it over 0.3 eV at its one k-point. The others are averaged in, and the mean is unsound if they are the majority.", "By our own rule, a cell is partly crystallised if its cations' strongest Bragg peak is over half a perfect crystal's. Glassy ones have 0.15 to 0.4 of it, and some lie between.", "The hybrid's gaps of these glasses can miss those of real films by about 2 eV either way. Silica's is 9.9 eV against a measured 8.9 (Afanas'ev and Stesmans, 2000).", "The quick quench leaves defects in some films, such as molecules of water, or silicon with under four anions."], "against_photoemission": "This very pair wasn't compared. In the check's SiO₂ on monolayer MoS₂, the insulator's conduction edge over the channel's valence edge is 1.41 eV above one group's measured value. In the check's SiO₂ on multilayer MoS₂, the insulator's conduction edge over the channel's valence edge is 0.97 eV above one group's measured value. This design may miss by another amount.", "this_stack": {"electron_barrier_ev": 2.921, "hole_barrier_ev": 3.178, "r2scan_gap_at_one_k_point_ev": 2.141}, "mean_of_all_stacks": {"electron_barrier_ev": 2.705, "hole_barrier_ev": 3.397, "percent_with_a_gap": 100.0}, "partly_crystallised": false, "strongest_bragg_peak_of_the_cations": 0.264, "closest_pair_across_without_hydrogen": {"atoms": "S–O", "angstrom": 3.06}, "hydrogens_on_no_anion": 0, "oxygens_with_two_or_more_hydrogens": 1, "silicons_with_under_four_anions": 0, "quench_ps": 13.8, "structure_from_learned_potential": {"lattice_angstrom": [[11.0, 0.0, 0.0], [-5.5, 9.526, 0.0], [0.0, 0.0, 27.675]], "sites_fractional": [["Mo", 0.1739, 0.6727, 0.0543], ["S", 0.841, 0.34, 0.9982], ["S", 0.8411, 0.3397, 0.1105], ["Mo", 0.3428, 0.0058, 0.0537], ["S", 0.0075, 0.6717, 0.998], ["S", 0.0077, 0.6731, 0.1104], ["Mo", 0.1742, 0.1735, 0.0537], ["S", 0.8401, 0.8391, 0.9982], ["S", 0.8419, 0.8402, 0.1106], ["Mo", 0.3402, 0.5056, 0.0547], ["S", 0.0069, 0.1728, 0.9979], ["S", 0.008, 0.1729, 0.1102], ["Mo", 0.5069, 0.8391, 0.0548], ["S", 0.1741, 0.5059, 0.9983], ["S", 0.1729, 0.5061, 0.1102], ["Mo", 0.5073, 0.3388, 0.0543], ["S", 0.1746, 0.0058, 0.9978], ["S", 0.1765, 0.0067, 0.1085], ["Mo", 0.6741, 0.6735, 0.0548], ["S", 0.3413, 0.3403, 0.998], ["S", 0.3402, 0.3386, 0.1104], ["Mo", 0.8413, 0.0061, 0.0543], ["S", 0.5067, 0.6726, 0.9991], ["S", 0.5071, 0.6728, 0.111], ["Mo", 0.6745, 0.1734, 0.0543], ["S", 0.3413, 0.8385, 0.9981], ["S", 0.3402, 0.8398, 0.1105], ["Mo", 0.8418, 0.506, 0.0545], ["S", 0.5085, 0.1731, 0.998], ["S", 0.5075, 0.1726, 0.1103], ["Mo", 0.007, 0.8381, 0.0539], ["S", 0.6752, 0.5079, 0.999], ["S", 0.6745, 0.5061, 0.1105], ["Mo", 0.0069, 0.3391, 0.0542], ["S", 0.6739, 0.0058, 0.9984], ["S", 0.6748, 0.0069, 0.1106], ["Si", 0.5693, 0.0427, 0.3327], ["O", 0.3613, 0.7963, 0.7715], ["O", 0.8173, 0.6134, 0.5741], ["Si", 0.532, 0.4866, 0.6383], ["O", 0.7197, 0.2138, 0.8786], ["Si", 0.2564, 0.0228, 0.6227], ["O", 0.362, 0.2142, 0.486], ["O", 0.8329, 0.7991, 0.4503], ["O", 0.8822, 0.0143, 0.6843], ["O", 0.569, 0.6555, 0.3227], ["Zr", 0.9605, 0.3006, 0.6459], ["O", 0.5599, 0.8972, 0.351], ["O", 0.9668, 0.8377, 0.7116], ["Si", 0.9125, 0.8592, 0.3484], ["Zr", 0.8188, 0.6111, 0.4301], ["Zr", 0.6219, 0.2393, 0.6192], ["O", 0.1427, 0.3331, 0.6736], ["O", 0.6676, 0.1479, 0.553], ["O", 0.721, 0.1527, 0.6603], ["O", 0.0456, 0.0006, 0.3758], ["O", 0.0547, 0.976, 0.2091], ["O", 0.2335, 0.4752, 0.2266], ["O", 0.5651, 0.3487, 0.8985], ["O", 0.7476, 0.9654, 0.4734], ["O", 0.2147, 0.2699, 0.5366], ["O", 0.1326, 0.4213, 0.4922], ["O", 0.618, 0.5372, 0.8293], ["O", 0.2837, 0.2702, 0.3632], ["Si", 0.1808, 0.3893, 0.4404], ["O", 0.2809, 0.7055, 0.274], ["O", 0.5274, 0.8561, 0.5255], ["O", 0.8997, 0.583, 0.7509], ["Si", 0.7351, 0.0055, 0.657], ["O", 0.6276, 0.7801, 0.802], ["Si", 0.5354, 0.3705, 0.8419], ["O", 0.884, 0.7107, 0.367], ["Zr", 0.5678, 0.8972, 0.7668], ["O", 0.3511, 0.7959, 0.4501], ["Zr", 0.7508, 0.0185, 0.5483], ["O", 0.1466, 0.0445, 0.6569], ["O", 0.0404, 0.4569, 0.2907], ["Si", 0.9858, 0.7007, 0.7099], ["O", 0.6869, 0.4242, 0.3966], ["O", 0.1878, 0.0976, 0.293], ["O", 0.4607, 0.0423, 0.4935], ["O", 0.7244, 0.7887, 0.5493], ["O", 0.0004, 0.6295, 0.4461], ["O", 0.8559, 0.3515, 0.7996], ["Si", 0.6153, 0.7877, 0.3572], ["Si", 0.2902, 0.3946, 0.8156], ["O", 0.2865, 0.5951, 0.708], ["Si", 0.7841, 0.7325, 0.5934], ["O", 0.5443, 0.6968, 0.4074], ["O", 0.6092, 0.4, 0.6472], ["O", 0.2871, 0.4958, 0.3178], ["Zr", 0.4584, 0.4154, 0.5104], ["O", 0.1095, 0.5495, 0.7787], ["O", 0.8431, 0.3062, 0.3867], ["O", 0.1723, 0.864, 0.2647], ["O", 0.4206, 0.1126, 0.6364], ["Si", 0.2242, 0.1291, 0.519], ["O", 0.175, 0.4996, 0.4023], ["Si", 0.4024, 0.8777, 0.5005], ["O", 0.3222, 0.6904, 0.6035], ["O", 0.6846, 0.2637, 0.4647], ["Si", 0.2292, 0.6723, 0.7442], ["Si", 0.2077, 0.5352, 0.2768], ["O", 0.0669, 0.3689, 0.5836], ["O", 0.3695, 0.3102, 0.8328], ["O", 0.6255, 0.9121, 0.7008], ["O", 0.424, 0.9823, 0.3019], ["O", 0.865, 0.1063, 0.6087], ["O", 0.2719, 0.3816, 0.7577], ["O", 0.5656, 0.2999, 0.5463], ["Zr", 0.9099, 0.2785, 0.3242], ["Zr", 0.6315, 0.745, 0.475], ["O", 0.8399, 0.3937, 0.6109], ["O", 0.2084, 0.7833, 0.3532], ["O", 0.3467, 0.4312, 0.4402], ["O", 0.2131, 0.8584, 0.6237], ["O", 0.9423, 0.3937, 0.707], ["O", 0.7137, 0.14, 0.3026], ["O", 0.6481, 0.6603, 0.6316], ["Zr", 0.1767, 0.6784, 0.4138], ["O", 0.5013, 0.3978, 0.3082], ["O", 0.6386, 0.5511, 0.4768], ["O", 0.2671, 0.8163, 0.5348], ["O", 0.4246, 0.4745, 0.6794], ["O", 0.0239, 0.1903, 0.3262], ["Si", 0.9789, 0.9465, 0.6693], ["Si", 0.2737, 0.8347, 0.2995], ["O", 0.6052, 0.7012, 0.8936], ["Zr", 0.4113, 0.4824, 0.363], ["Si", 0.6917, 0.2817, 0.4056], ["O", 0.9426, 0.8726, 0.2913], ["O", 0.6365, 0.9003, 0.6114], ["O", 0.2415, 0.0606, 0.5674], ["Si", 0.0847, 0.305, 0.5352], ["O", 0.6536, 0.0852, 0.7945], ["O", 0.4591, 0.4731, 0.5856], ["O", 0.071, 0.2268, 0.427], ["Si", 0.0919, 0.9526, 0.2632], ["Si", 0.9093, 0.5613, 0.606], ["O", 0.5713, 0.1397, 0.3782], ["O", 0.9238, 0.6311, 0.6579], ["O", 0.0874, 0.0145, 0.4906], ["Si", 0.9463, 0.4629, 0.7583], ["Zr", 0.493, 0.6962, 0.5822], ["O", 0.1489, 0.7408, 0.7149], ["Si", 0.705, 0.2326, 0.8209], ["Si", 0.2165, 0.7458, 0.5874], ["Si", 0.5628, 0.6481, 0.8377], ["O", 0.5919, 0.2851, 0.8112], ["Si", 0.5871, 0.1923, 0.5114], ["Si", 0.276, 0.4419, 0.7043], ["O", 0.1417, 0.3272, 0.8436], ["O", 0.9141, 0.8635, 0.618], ["O", 0.4547, 0.6063, 0.5154], ["Si", 0.1409, 0.1489, 0.3415], ["Zr", 0.9489, 0.029, 0.4508], ["O", 0.9495, 0.1559, 0.5171], ["O", 0.7854, 0.8896, 0.3618], ["O", 0.3924, 0.559, 0.8305], ["O", 0.0592, 0.6184, 0.5811], ["H", 0.5479, 0.4661, 0.2829], ["H", 0.2092, 0.5012, 0.1965], ["H", 0.4309, 0.3087, 0.2949], ["H", 0.1218, 0.9938, 0.1837], ["H", 0.5732, 0.4187, 0.9212], ["H", 0.0806, 0.3622, 0.8341], ["H", 0.6834, 0.2611, 0.8984], ["H", 0.6134, 0.7899, 0.9014]]}, "structure_after_r2scan": {"lattice_angstrom": [[11.0, 0.0, 0.0], [-5.5, 9.526, 0.0], [0.0, 0.0, 27.675]], "sites_fractional": [["Mo", 0.2034, 0.7351, 0.0504], ["S", 0.8696, 0.4009, 0.9942], ["S", 0.8708, 0.4016, 0.1072], ["Mo", 0.3704, 0.0676, 0.0508], ["S", 0.0365, 0.7344, 0.994], ["S", 0.0368, 0.7349, 0.107], ["Mo", 0.2035, 0.2354, 0.0503], ["S", 0.8697, 0.9012, 0.9939], ["S", 0.8697, 0.901, 0.1068], ["Mo", 0.3703, 0.5679, 0.0504], ["S", 0.0364, 0.2345, 0.9939], ["S", 0.0369, 0.2346, 0.1069], ["Mo", 0.5368, 0.9019, 0.051], ["S", 0.2034, 0.568, 0.994], ["S", 0.2035, 0.5683, 0.1064], ["Mo", 0.5365, 0.4009, 0.0506], ["S", 0.2038, 0.068, 0.9941], ["S", 0.2035, 0.0685, 0.1064], ["Mo", 0.7035, 0.7348, 0.0505], ["S", 0.3706, 0.4016, 0.9937], ["S", 0.3699, 0.4014, 0.1069], ["Mo", 0.8702, 0.0679, 0.0505], ["S", 0.5368, 0.7363, 0.9945], ["S", 0.5368, 0.7344, 0.1071], ["Mo", 0.7038, 0.2346, 0.051], ["S", 0.3707, 0.9018, 0.9942], ["S", 0.3696, 0.901, 0.1073], ["Mo", 0.8703, 0.5679, 0.0506], ["S", 0.5369, 0.2332, 0.9948], ["S", 0.5368, 0.2347, 0.1073], ["Mo", 0.0361, 0.9009, 0.0504], ["S", 0.7035, 0.5678, 0.9943], ["S", 0.7033, 0.5679, 0.1069], ["Mo", 0.0365, 0.4009, 0.0504], ["S", 0.7033, 0.068, 0.9944], ["S", 0.7042, 0.068, 0.1073], ["Si", 0.5545, 0.0291, 0.3361], ["O", 0.353, 0.7766, 0.7745], ["O", 0.8121, 0.5983, 0.5759], ["Si", 0.527, 0.4711, 0.64], ["O", 0.7129, 0.2044, 0.881], ["Si", 0.2495, 0.0079, 0.6258], ["O", 0.3565, 0.1955, 0.4902], ["O", 0.8296, 0.7862, 0.4505], ["O", 0.8748, 0.9957, 0.6865], ["O", 0.5321, 0.6461, 0.3225], ["Zr", 0.9551, 0.2857, 0.6458], ["O", 0.548, 0.8891, 0.3582], ["O", 0.9581, 0.8179, 0.7142], ["Si", 0.8981, 0.8429, 0.3475], ["Zr", 0.817, 0.598, 0.4302], ["Zr", 0.6164, 0.2241, 0.6212], ["O", 0.1393, 0.319, 0.6711], ["O", 0.6632, 0.1307, 0.5557], ["O", 0.716, 0.1366, 0.6614], ["O", 0.0306, 0.9847, 0.3751], ["O", 0.0498, 0.9552, 0.208], ["O", 0.1854, 0.4652, 0.2195], ["O", 0.5716, 0.357, 0.8935], ["O", 0.7408, 0.9479, 0.4753], ["O", 0.2068, 0.257, 0.5372], ["O", 0.1271, 0.4081, 0.4908], ["O", 0.6014, 0.5081, 0.8152], ["O", 0.2668, 0.2567, 0.3629], ["Si", 0.1821, 0.369, 0.4416], ["O", 0.2683, 0.6888, 0.2763], ["O", 0.5216, 0.8388, 0.5284], ["O", 0.8909, 0.5616, 0.7527], ["Si", 0.7296, 0.9888, 0.6592], ["O", 0.6184, 0.7597, 0.8045], ["Si", 0.5266, 0.3488, 0.8365], ["O", 0.8732, 0.6955, 0.3664], ["Zr", 0.5596, 0.8769, 0.7693], ["O", 0.3449, 0.7766, 0.4533], ["Zr", 0.7462, 0.0012, 0.5503], ["O", 0.1406, 0.0276, 0.661], ["O", 0.0196, 0.4462, 0.2933], ["Si", 0.9777, 0.6813, 0.7123], ["O", 0.6924, 0.4108, 0.3984], ["O", 0.1737, 0.0813, 0.2927], ["O", 0.4594, 0.0267, 0.495], ["O", 0.7206, 0.7739, 0.551], ["O", 0.9976, 0.6091, 0.4452], ["O", 0.8471, 0.3291, 0.8002], ["Si", 0.5975, 0.7742, 0.3595], ["Si", 0.2773, 0.3662, 0.8144], ["O", 0.2789, 0.5766, 0.7103], ["Si", 0.7796, 0.7178, 0.5952], ["O", 0.5359, 0.6818, 0.4098], ["O", 0.6054, 0.3859, 0.6493], ["O", 0.2607, 0.4591, 0.3084], ["Zr", 0.4567, 0.3997, 0.5114], ["O", 0.1009, 0.529, 0.7808], ["O", 0.8366, 0.28, 0.3886], ["O", 0.1557, 0.8434, 0.2693], ["O", 0.4148, 0.1, 0.6379], ["Si", 0.2162, 0.1144, 0.522], ["O", 0.1977, 0.4851, 0.3999], ["Si", 0.3984, 0.8621, 0.5032], ["O", 0.3174, 0.6746, 0.6053], ["O", 0.683, 0.2476, 0.467], ["Si", 0.2209, 0.6527, 0.7468], ["Si", 0.1827, 0.5174, 0.2741], ["O", 0.0563, 0.3567, 0.5825], ["O", 0.3583, 0.2825, 0.8305], ["O", 0.6187, 0.8974, 0.703], ["O", 0.4089, 0.9651, 0.3054], ["O", 0.862, 0.0895, 0.6103], ["O", 0.2559, 0.3529, 0.7565], ["O", 0.5641, 0.2849, 0.5482], ["Zr", 0.8934, 0.2602, 0.3232], ["Zr", 0.6274, 0.7281, 0.4762], ["O", 0.8338, 0.3786, 0.6121], ["O", 0.2005, 0.7625, 0.3568], ["O", 0.3455, 0.4076, 0.4437], ["O", 0.2097, 0.8443, 0.6268], ["O", 0.9387, 0.3769, 0.7078], ["O", 0.6947, 0.123, 0.3038], ["O", 0.6429, 0.6453, 0.6331], ["Zr", 0.1756, 0.6554, 0.4157], ["O", 0.5022, 0.3978, 0.3155], ["O", 0.6378, 0.5368, 0.4779], ["O", 0.2641, 0.8056, 0.5378], ["O", 0.4194, 0.4612, 0.6806], ["O", 0.0058, 0.1705, 0.3252], ["Si", 0.9725, 0.9285, 0.6722], ["Si", 0.2605, 0.8163, 0.3025], ["O", 0.5941, 0.6381, 0.891], ["Zr", 0.3814, 0.4708, 0.3613], ["Si", 0.6892, 0.2652, 0.4081], ["O", 0.9279, 0.8578, 0.2902], ["O", 0.632, 0.8834, 0.6134], ["O", 0.2285, 0.0456, 0.5712], ["Si", 0.0769, 0.2923, 0.5348], ["O", 0.6509, 0.0617, 0.7994], ["O", 0.4555, 0.4566, 0.5869], ["O", 0.0654, 0.2103, 0.4277], ["Si", 0.0797, 0.9353, 0.2634], ["Si", 0.9039, 0.5464, 0.6079], ["O", 0.5602, 0.1298, 0.3808], ["O", 0.9172, 0.6141, 0.66], ["O", 0.0807, 0.0003, 0.4927], ["Si", 0.9389, 0.4425, 0.7596], ["Zr", 0.4877, 0.6793, 0.584], ["O", 0.1408, 0.7212, 0.7174], ["Si", 0.6979, 0.212, 0.8229], ["Si", 0.2124, 0.7322, 0.59], ["Si", 0.5498, 0.6153, 0.8338], ["O", 0.5793, 0.2544, 0.8097], ["Si", 0.585, 0.1763, 0.5137], ["Si", 0.2679, 0.4237, 0.7045], ["O", 0.1309, 0.2979, 0.8435], ["O", 0.9101, 0.8471, 0.6203], ["O", 0.4522, 0.5903, 0.5167], ["Si", 0.1258, 0.1332, 0.3407], ["Zr", 0.9427, 0.0132, 0.4523], ["O", 0.9418, 0.1425, 0.5174], ["O", 0.7681, 0.8683, 0.3603], ["O", 0.3792, 0.5322, 0.828], ["O", 0.0548, 0.6054, 0.5832], ["H", 0.5458, 0.4594, 0.2882], ["H", 0.1918, 0.5234, 0.1926], ["H", 0.4449, 0.3018, 0.3047], ["H", 0.125, 0.0012, 0.185], ["H", 0.5921, 0.4432, 0.9096], ["H", 0.0699, 0.3352, 0.8369], ["H", 0.6798, 0.2578, 0.899], ["H", 0.5906, 0.7105, 0.9094]]}, "definitions": "The barrier for holes is the channel's valence edge less the insulator's, and that for electrons is the insulator's conduction edge less the channel's. By our own rule, the glass's valence edge passes over one filled level for every 20 anions, which in oxides usually puts it 0.2 to 0.7 eV under the highest, and with nitrogen can put it further. Its conduction edge passes over up to as many empty levels that are spread over fewer than ten atoms.", "run_times": ["r²SCAN and HSE06 on the channel in our DFT code, 2 runs (3 to 12 atoms): 8 to 30 s each on 16 vCPUs (AMD EPYC, Intel Xeon).", "melt, quench and vibrations of the glass with PET-MAD, 6 runs (111 atoms): 1,100 to 2,789 s each on 4 vCPUs (AMD EPYC, Intel Xeon).", "r²SCAN relaxation of the glass in our DFT code, 6 runs (111 atoms): 137 to 367 s each on 16 vCPUs (AMD EPYC, Intel Xeon).", "levels of the glass in our DFT code, once with HSE06 and twice with dielectric-dependent PBE0, 6 runs (111 atoms): 236 to 490 s each on 16 vCPUs (AMD EPYC, Intel Xeon).", "melt and quench of the film with PET-MAD, 16 runs (132 atoms): 725 to 1,643 s each on 4 vCPUs (AMD EPYC, Intel Xeon).", "relaxation of the sheet on the film with PET-MAD and D3, 16 runs (168 atoms): 582 to 965 s each on 4 vCPUs (AMD EPYC).", "r²SCAN+rVV10 relaxation of the stack in our DFT code, 16 runs (168 atoms): 53 to 144 s each on 16 vCPUs (AMD EPYC, Intel Xeon)."]}